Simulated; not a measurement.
{"formula": "BaYSi4", "space_group": "Pbam", "property": "orbital make-up of the electronic states", "method": {"name": "r²SCAN, with Löwdin's projections of the states", "program": "our DFT code", "known_error": "In our tests on 61 crystals, our DFT code and VASP agreed within 0.05 eV on a centre and 1 point on a share nine times in ten, but another choice of orbitals often changes a share by 10 to 60% of itself, and typically moves a centre by 0.1 eV, or by 0.3 for an early metal's d and 0.7 for a metal's p."}, "notes": ["Our DFT code projects the states on free atoms' orbitals, made orthogonal by Löwdin's method, and our own script averages over energy, so counts and shares are approximate.", "A shell's centre is the mean energy of the middle 80% of its filled states, over all its element's atoms, and its marks are the means around their 10% and 90% points. Its count includes its share of the bonds, so a formally empty shell has one too.", "Energies are from the Fermi level, and states are counted down to −17 eV. A shell may have gaps between its marks, so its centre is a mean and needn't be a level. Weight in a distant band can pull a mark far out, and the centre too.", "Densities of states are of both spins, and are converged to about 5%, except beside narrow peaks and in dips. Those at the Fermi level are averaged over about 0.1 eV, so beside a steep edge they take in its tail.", "The rest of the states lies in shells that aren't named, such as most elements' outer s, or in no orbital, as between the atoms. Most metals' empty p shells aren't projected on, so their neighbours' counts and shares take in part of that weight.", "The empty d shell of Ba is projected on for the shares, and not for the counts.", "The d shells of Ba and Y are wide enough to take in part of the neighbours' states, so their weight in the filled states and at the Fermi level can be too high.", "These states are calculated without spin–orbit coupling, which would split Ba 5p."], "values": {"filled_shells": {"Ba 5p": {"electrons_per_atom": 6.0, "centre_eV": -13.66, "lower_mark_eV": -13.9, "upper_mark_eV": -12.6}, "Y 4d": {"electrons_per_atom": 2.4, "centre_eV": -2.45, "lower_mark_eV": -8.6, "upper_mark_eV": -0.3}, "Si 3p": {"electrons_per_atom": 3.0, "centre_eV": -3.75, "lower_mark_eV": -8.4, "upper_mark_eV": -1.0}}, "states_at_the_fermi_level_per_eV_per_atom": 0.41, "mean_states_per_eV_per_atom_in_ranges_from_the_fermi_level": {"−1.5 to 0 eV": 0.43, "−0.3 to 0 eV": 0.48, "0 to 0.3 eV": 0.48, "0 to 1.5 eV": 0.44}, "shares_at_the_fermi_level_percent": {"Si 3p": 43, "Y 4d": 21, "Ba 5d": 15, "the rest": 21}, "states_at_the_fermi_level_per_eV_per_atom_of_its_element": {"Ba 5d": 0.38, "Y 4d": 0.52, "Si 3p": 0.26}}, "structure": {"cell": {"a": 7.989, "b": 15.414, "c": 4.461}, "sites": [["Ba", "4g", 0.1202, 0.1508, 0], ["Y", "4g", 0.1289, 0.4123, 0], ["Si", "4h", 0.0295, 0.6936, 0.5], ["Si", "4h", 0.1204, 0.5455, 0.5], ["Si", "4h", 0.1292, 0.9578, 0.5], ["Si", "4h", 0.2275, 0.8084, 0.5]], "relaxed_in": "r²SCAN", "starting_structure": "a calculated one from the Alexandria database"}, "ground_state": {"method": "r²SCAN", "program": "our DFT code", "energy_above_hull_meV_per_atom": 94, "magnetic_order": "none"}, "notes_on_the_results": {"notes": ["Within 1.5 eV of the Fermi level the density of states, per eV and atom and averaged over about 0.1 eV, is highest (0.53) at −0.65 eV. Within 1.5 eV of the Fermi level it is lowest (0.31) at −1.10 eV."]}, "run_times": {"this_property": ["Our DFT code, r²SCAN single point with density of states, 2 runs (24 atoms, 120 k-points, 675-point k-mesh for the density of states): 41 to 49 s each on 16 vCPUs (AMD EPYC).", "Of these, the runs added for the analysis of the shells (methods run: r²SCAN) used 13 vCPU-minutes.", "Of these, the runs added for the analysis of the Fermi level (methods run: r²SCAN) used 11 vCPU-minutes.", "A calculation may also rest on runs that weren't added for it."]}}